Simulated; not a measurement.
{"material": "monolayer InSe on Al(100)", "family": "contacts to monolayer semiconductors", "design": {"channel": "InSe", "contact": "Al", "face": "(100)"}, "system": "monolayer InSe on Al(100)", "channel": "InSe", "contact": "Al", "contact_structure": "fcc", "contact_face": "(100)", "method": "One unstrained sheet on a slab of the contact, relaxed in r²SCAN+rVV10 by our DFT code, with 0.1 eV of Gaussian smearing, from a structure that the learned potential PET-MAD had chosen and relaxed. The free sheet's HSE06 band edges, with spin–orbit shifts from r²SCAN in VASP, are placed by the electrostatic potential at the sheet's innermost atoms. The values are the cells' weighted mean.", "check_against_measurements": {"summary": "Against published spectra of 18 monolayers on clean conductors (such as those of Bruix et al.), hole barriers were 0.20 eV off (root mean square, and 0.64 at worst), and the change from one channel to another 0.13 eV off, while three monolayer transistors' electron barriers (Xing et al. and Liu et al.) were 0.16 to 0.63 eV under the calculated ones. The change from one contact to another is much less sure: in those spectra it was 0.23 eV off, no better than predicting no change (0.20), and in devices, mostly of thicker flakes that were calculated as one sheet, it was 0.34 eV off against 0.42, a gain that rests on one laboratory's series, with only 5 of 14 large calculated changes measured at half their size or more. One more measured contact gave no result, as its relaxation didn't settle. A later comparison, with one spectrum each of MoSSe, WSSe, PtTe₂, phosphorene, arsenene and PbI₂ (such as that of Sakano et al.), was worse: their hole barriers were 0.38 eV off (0.73 for phosphorene), and a change of channel 0.41 eV, against 0.73 for predicting none. Beyond those, only the dichalcogenides of Mo and W, PtSe₂, InSe and GaSe were compared. The other properties, the metallic compounds and most of the other contacts weren't.", "properties": {"electron barrier": {"bar": "missed, with an error of 0.23 eV in a change of contact in spectra, against 0.20 for predicting no change, though it met the bar in devices and, over all the spectra, for a change of channel", "least_change_taken_as_resolved": "0.45 eV"}, "hole barrier": {"bar": "missed, with an error of 0.23 eV in a change of contact in spectra, against 0.20 for predicting no change, though it met the bar in devices and, over all the spectra, for a change of channel", "least_change_taken_as_resolved": "0.45 eV"}}, "failed": {"a barrier's change between two contacts, against spectra": "an error in a change of 0.23 eV, against a bar of 0.40 and 0.20 for predicting no change, though it beat that against devices"}}, "limits": "This is an ideal, clean and static contact to an undoped sheet, unlike a metal that is evaporated straight onto one. The free sheet's edges are moved rigidly, which leaves out the contact's screening of the gap and the mixing of their states. Barriers read from transistors can be far lower. Only pure Fe, Co and Ni have spin, and no charge density wave is looked for, though a contact's free top layer can relax into one. The sheet can shift one thin slab's work function by up to about 0.3 eV.", "definitions": "The electron barrier is the sheet's conduction edge less the Fermi level, and the hole barrier the Fermi level less its valence edge. The spacing is between the two facing planes of atoms. The work of separation parts the two without letting either relax.", "free_sheet": {"structure": "GaSe type", "lattice_A": [4.007, 4.007], "ionisation_energy_eV": 6.473, "electron_affinity_eV": 4.061}, "values": {"electron_barrier_eV": 0.357, "hole_barrier_eV": 2.055, "work_function_of_slab_underside_eV": 4.403, "vacuum_level_change_on_adding_sheet_eV": 0.03, "rigid_work_of_separation_J_per_m2": 0.298, "spacing_between_outer_planes_A": 3.312}, "cells": [{"contact_thickness": "5 planes", "contact_strains": [0.0046, -0.0057], "area_A2": 111.25, "weight": 0.5, "values": {"electron_barrier_eV": 0.389, "hole_barrier_eV": 2.023, "work_function_of_slab_underside_eV": 4.443, "vacuum_level_change_on_adding_sheet_eV": 0.021, "rigid_work_of_separation_J_per_m2": 0.297, "spacing_between_outer_planes_A": 3.309}, "largest_force_eV_per_A": 0.013, "structure_from_learned_potential": {"cell_A": [[4.007, 0.0, 0.0], [0.0, 27.762, 0.0], [0.0, 0.0, 30.618]], "symbols": ["In", "In", "Se", "Se", "In", "In", "Se", "Se", "In", "In", "Se", "Se", "In", "In", "Se", "Se", "In", "In", "Se", "Se", "In", "In", "Se", "Se", "In", "In", "Se", "Se", "In", "In", "Se", "Se", "Al", "Al", "Al", "Al", "Al", "Al", "Al", "Al", "Al", "Al", "Al", "Al", "Al", "Al", "Al", "Al", "Al", "Al", "Al", "Al", "Al", "Al", "Al", "Al", "Al", "Al", "Al", "Al", "Al", "Al", "Al", "Al", "Al", "Al", "Al", "Al", "Al", "Al", "Al", "Al", "Al", "Al", "Al", "Al", "Al", "Al", "Al", "Al", "Al", "Al", "Al", "Al", "Al", "Al", "Al", "Al", "Al", "Al", "Al", "Al", "Al", "Al", "Al", "Al", "Al", "Al", "Al", "Al", "Al", "Al"], "positions_A": [[3.999, 27.222, 22.327], [4.001, 27.222, 19.517], [4.0, 29.542, 23.597], [4.001, 29.534, 18.214], [6.003, 30.711, 22.325], [6.004, 30.7, 19.52], [6.003, 33.019, 23.612], [6.006, 33.018, 18.165], [4.0, 34.168, 22.32], [4.002, 34.157, 19.509], [3.999, 36.481, 23.604], [4.001, 36.463, 18.176], [6.003, 37.637, 22.322], [6.004, 37.626, 19.51], [6.003, 39.952, 23.604], [6.006, 39.952, 18.214], [4.0, 41.121, 22.332], [4.001, 41.1, 19.53], [3.999, 43.43, 23.618], [4.002, 43.416, 18.173], [6.003, 44.574, 22.324], [6.004, 44.579, 19.513], [6.003, 46.895, 23.594], [6.005, 46.881, 18.191], [4.0, 48.057, 22.316], [4.001, 48.051, 19.507], [4.0, 50.365, 23.608], [4.003, 50.375, 18.184], [6.004, 51.526, 22.328], [6.006, 51.505, 19.522], [6.003, 53.836, 23.615], [6.005, 53.818, 18.178], [2.004, 1.987, 15.139], [0.002, -0.005, 15.104], [2.006, 5.96, 15.228], [0.0, 3.966, 15.115], [2.004, 9.922, 15.1], [0.001, 7.93, 15.214], [2.005, 13.894, 15.117], [0.0, 11.892, 15.141], [2.004, 17.837, 15.14], [0.004, 15.869, 15.285], [2.003, 21.801, 15.133], [-0.0, 19.839, 15.119], [2.007, 25.781, 15.278], [0.001, 23.811, 15.156], [0.0, 1.983, 13.121], [2.004, 27.762, 13.121], [0.0, 5.949, 13.121], [2.004, 3.966, 13.121], [0.0, 9.915, 13.121], [2.004, 7.932, 13.121], [0.0, 13.881, 13.121], [2.004, 11.898, 13.121], [0.0, 17.847, 13.121], [2.004, 15.864, 13.121], [0.0, 21.813, 13.121], [2.004, 19.83, 13.121], [0.0, 25.779, 13.121], [2.004, 23.796, 13.121], [2.004, 1.983, 11.085], [0.0, 0.0, 11.085], [2.004, 5.949, 11.085], [0.0, 3.966, 11.085], [2.004, 9.915, 11.085], [0.0, 7.932, 11.085], [2.004, 13.881, 11.085], [0.0, 11.898, 11.085], [2.004, 17.847, 11.085], [0.0, 15.864, 11.085], [2.004, 21.813, 11.085], [0.0, 19.83, 11.085], [2.004, 25.779, 11.085], [0.0, 23.796, 11.085], [0.0, 1.983, 9.036], [2.004, 0.0, 9.036], [0.0, 5.949, 9.036], [2.004, 3.966, 9.036], [0.0, 9.915, 9.036], [2.004, 7.932, 9.036], [0.0, 13.881, 9.036], [2.004, 11.898, 9.036], [0.0, 17.847, 9.036], [2.004, 15.864, 9.036], [0.0, 21.813, 9.036], [2.004, 19.83, 9.036], [0.0, 25.779, 9.036], [2.004, 23.796, 9.036], [2.004, 1.983, 7.0], [0.0, 27.762, 7.0], [2.004, 5.949, 7.0], [0.0, 3.966, 7.0], [2.004, 9.915, 7.0], [0.0, 7.932, 7.0], [2.004, 13.881, 7.0], [0.0, 11.898, 7.0], [2.004, 17.847, 7.0], [0.0, 15.864, 7.0], [2.004, 21.813, 7.0], [0.0, 19.83, 7.0], [2.004, 25.779, 7.0], [0.0, 23.796, 7.0]]}, "structure_after_dft": {"cell_A": [[4.007, 0.0, 0.0], [0.0, 27.762, 0.0], [0.0, 0.0, 30.618]], "symbols": ["In", "In", "Se", "Se", "In", "In", "Se", "Se", "In", "In", "Se", "Se", "In", "In", "Se", "Se", "In", "In", "Se", "Se", "In", "In", "Se", "Se", "In", "In", "Se", "Se", "In", "In", "Se", "Se", "Al", "Al", "Al", "Al", "Al", "Al", "Al", "Al", "Al", "Al", "Al", "Al", "Al", "Al", "Al", "Al", "Al", "Al", "Al", "Al", "Al", "Al", "Al", "Al", "Al", "Al", "Al", "Al", "Al", "Al", "Al", "Al", "Al", "Al", "Al", "Al", "Al", "Al", "Al", "Al", "Al", "Al", "Al", "Al", "Al", "Al", "Al", "Al", "Al", "Al", "Al", "Al", "Al", "Al", "Al", "Al", "Al", "Al", "Al", "Al", "Al", "Al", "Al", "Al", "Al", "Al", "Al", "Al", "Al", "Al"], "positions_A": [[3.997, 27.215, 22.454], [3.997, 27.23, 19.666], [3.997, 29.526, 23.735], [3.997, 29.544, 18.387], [6.001, 30.688, 22.465], [6.0, 30.696, 19.68], [6.001, 33.002, 23.74], [6.001, 33.016, 18.385], [3.998, 34.158, 22.464], [3.998, 34.171, 19.678], [3.998, 36.47, 23.743], [3.998, 36.481, 18.388], [6.001, 37.626, 22.468], [6.001, 37.641, 19.684], [6.001, 39.945, 23.736], [6.001, 39.949, 18.387], [3.998, 41.1, 22.458], [3.997, 41.107, 19.672], [3.998, 43.414, 23.732], [3.997, 43.423, 18.369], [6.001, 44.567, 22.454], [6.001, 44.582, 19.666], [6.001, 46.875, 23.741], [6.001, 46.897, 18.391], [3.998, 48.038, 22.472], [3.997, 48.049, 19.689], [3.997, 50.356, 23.74], [3.997, 50.361, 18.39], [6.001, 51.51, 22.461], [6.001, 51.518, 19.676], [6.001, 53.825, 23.733], [6.001, 53.828, 18.37], [2.003, 1.985, 15.068], [-0.0, -0.002, 15.058], [2.004, 5.955, 15.096], [-0.0, 3.961, 15.059], [2.003, 9.92, 15.057], [0.0, 7.922, 15.088], [2.003, 13.882, 15.061], [-0.0, 11.894, 15.068], [2.004, 17.84, 15.07], [0.0, 15.867, 15.11], [2.003, 21.806, 15.064], [-0.0, 19.837, 15.062], [2.003, 25.774, 15.108], [-0.0, 23.802, 15.074], [0.0, 1.983, 13.042], [2.004, 27.762, 13.042], [0.0, 5.949, 13.042], [2.004, 3.966, 13.042], [0.0, 9.915, 13.042], [2.004, 7.932, 13.042], [0.0, 13.881, 13.042], [2.004, 11.898, 13.042], [0.0, 17.847, 13.042], [2.004, 15.864, 13.042], [0.0, 21.813, 13.042], [2.004, 19.83, 13.042], [0.0, 25.779, 13.042], [2.004, 23.796, 13.042], [2.004, 1.983, 11.006], [0.0, 0.0, 11.006], [2.004, 5.949, 11.006], [0.0, 3.966, 11.006], [2.004, 9.915, 11.006], [0.0, 7.932, 11.006], [2.004, 13.881, 11.006], [0.0, 11.898, 11.006], [2.004, 17.847, 11.006], [0.0, 15.864, 11.006], [2.004, 21.813, 11.006], [0.0, 19.83, 11.006], [2.004, 25.779, 11.006], [0.0, 23.796, 11.006], [0.0, 1.983, 8.973], [2.004, 0.0, 8.973], [0.0, 5.949, 8.973], [2.004, 3.966, 8.973], [0.0, 9.915, 8.973], [2.004, 7.932, 8.973], [0.0, 13.881, 8.973], [2.004, 11.898, 8.973], [0.0, 17.847, 8.973], [2.004, 15.864, 8.973], [0.0, 21.813, 8.973], [2.004, 19.83, 8.973], [0.0, 25.779, 8.973], [2.004, 23.796, 8.973], [2.004, 1.983, 6.946], [0.0, 27.762, 6.946], [2.004, 5.949, 6.946], [0.0, 3.966, 6.946], [2.004, 9.915, 6.946], [0.0, 7.932, 6.946], [2.004, 13.881, 6.946], [0.0, 11.898, 6.946], [2.004, 17.847, 6.946], [0.0, 15.864, 6.946], [2.004, 21.813, 6.946], [0.0, 19.83, 6.946], [2.004, 25.779, 6.946], [0.0, 23.796, 6.946]]}}, {"contact_thickness": "6 planes", "contact_strains": [0.0046, -0.0057], "area_A2": 111.25, "weight": 0.5, "values": {"electron_barrier_eV": 0.325, "hole_barrier_eV": 2.087, "work_function_of_slab_underside_eV": 4.362, "vacuum_level_change_on_adding_sheet_eV": 0.038, "rigid_work_of_separation_J_per_m2": 0.299, "spacing_between_outer_planes_A": 3.316}, "largest_force_eV_per_A": 0.017, "structure_from_learned_potential": {"cell_A": [[4.007, 0.0, 0.0], [0.0, 27.762, 0.0], [0.0, 0.0, 32.603]], "symbols": ["In", "In", "Se", "Se", "In", "In", "Se", "Se", "In", "In", "Se", "Se", "In", "In", "Se", "Se", "In", "In", "Se", "Se", "In", "In", "Se", "Se", "In", "In", "Se", "Se", "In", "In", "Se", "Se", "Al", "Al", "Al", "Al", "Al", "Al", "Al", "Al", "Al", "Al", "Al", "Al", "Al", "Al", "Al", "Al", "Al", "Al", "Al", "Al", "Al", "Al", "Al", "Al", "Al", "Al", "Al", "Al", "Al", "Al", "Al", "Al", "Al", "Al", "Al", "Al", "Al", "Al", "Al", "Al", "Al", "Al", "Al", "Al", "Al", "Al", "Al", "Al", "Al", "Al", "Al", "Al", "Al", "Al", "Al", "Al", "Al", "Al", "Al", "Al", "Al", "Al", "Al", "Al", "Al", "Al", "Al", "Al", "Al", "Al", "Al", "Al", "Al", "Al", "Al", "Al", "Al", "Al", "Al", "Al", "Al", "Al", "Al", "Al"], "positions_A": [[0.111, 3.444, 24.311], [0.11, 3.442, 21.501], [0.112, 5.764, 25.582], [0.121, 5.756, 20.198], [2.116, 6.934, 24.31], [2.122, 6.921, 21.506], [2.114, 9.242, 25.597], [2.113, 9.238, 20.149], [0.111, 10.39, 24.304], [0.11, 10.379, 21.493], [0.112, 12.704, 25.587], [0.114, 12.685, 20.16], [2.116, 13.86, 24.305], [2.119, 13.848, 21.495], [2.116, 16.174, 25.589], [2.123, 16.174, 20.196], [0.112, 17.343, 24.318], [0.117, 17.32, 21.515], [0.11, 19.653, 25.603], [0.108, 19.638, 20.159], [2.114, 20.797, 24.309], [2.113, 20.802, 21.498], [2.116, 23.117, 25.579], [2.121, 23.105, 20.177], [0.113, 24.28, 24.302], [0.117, 24.273, 21.495], [0.112, 26.588, 25.594], [0.115, 26.595, 20.168], [2.115, 27.748, 24.314], [2.117, 27.724, 21.507], [2.114, 30.059, 25.6], [2.112, 30.036, 20.163], [2.006, 1.984, 17.272], [0.004, 0.016, 17.146], [2.011, 5.952, 17.128], [0.004, 3.961, 17.091], [2.008, 9.925, 17.222], [0.008, 7.932, 17.102], [2.009, 13.887, 17.089], [0.001, 11.894, 17.2], [2.01, 17.86, 17.106], [0.008, 15.857, 17.128], [2.007, 21.799, 17.124], [0.004, 19.832, 17.283], [2.01, 25.767, 17.119], [0.006, 23.803, 17.109], [0.0, 1.983, 15.111], [2.004, 27.762, 15.111], [0.0, 5.949, 15.111], [2.004, 3.966, 15.111], [0.0, 9.915, 15.111], [2.004, 7.932, 15.111], [0.0, 13.881, 15.111], [2.004, 11.898, 15.111], [0.0, 17.847, 15.111], [2.004, 15.864, 15.111], [0.0, 21.813, 15.111], [2.004, 19.83, 15.111], [0.0, 25.779, 15.111], [2.004, 23.796, 15.111], [2.004, 1.983, 13.094], [0.0, 0.0, 13.094], [2.004, 5.949, 13.094], [0.0, 3.966, 13.094], [2.004, 9.915, 13.094], [0.0, 7.932, 13.094], [2.004, 13.881, 13.094], [0.0, 11.898, 13.094], [2.004, 17.847, 13.094], [0.0, 15.864, 13.094], [2.004, 21.813, 13.094], [0.0, 19.83, 13.094], [2.004, 25.779, 13.094], [0.0, 23.796, 13.094], [0.0, 1.983, 11.055], [2.004, 0.0, 11.055], [0.0, 5.949, 11.055], [2.004, 3.966, 11.055], [0.0, 9.915, 11.055], [2.004, 7.932, 11.055], [0.0, 13.881, 11.055], [2.004, 11.898, 11.055], [0.0, 17.847, 11.055], [2.004, 15.864, 11.055], [0.0, 21.813, 11.055], [2.004, 19.83, 11.055], [0.0, 25.779, 11.055], [2.004, 23.796, 11.055], [2.004, 1.983, 9.032], [0.0, 27.762, 9.032], [2.004, 5.949, 9.032], [0.0, 3.966, 9.032], [2.004, 9.915, 9.032], [0.0, 7.932, 9.032], [2.004, 13.881, 9.032], [0.0, 11.898, 9.032], [2.004, 17.847, 9.032], [0.0, 15.864, 9.032], [2.004, 21.813, 9.032], [0.0, 19.83, 9.032], [2.004, 25.779, 9.032], [0.0, 23.796, 9.032], [0.0, 1.983, 7.0], [2.004, 0.0, 7.0], [0.0, 5.949, 7.0], [2.004, 3.966, 7.0], [0.0, 9.915, 7.0], [2.004, 7.932, 7.0], [0.0, 13.881, 7.0], [2.004, 11.898, 7.0], [0.0, 17.847, 7.0], [2.004, 15.864, 7.0], [0.0, 21.813, 7.0], [2.004, 19.83, 7.0], [0.0, 25.779, 7.0], [2.004, 23.796, 7.0]]}, "structure_after_dft": {"cell_A": [[4.007, 0.0, 0.0], [0.0, 27.762, 0.0], [0.0, 0.0, 32.603]], "symbols": ["In", "In", "Se", "Se", "In", "In", "Se", "Se", "In", "In", "Se", "Se", "In", "In", "Se", "Se", "In", "In", "Se", "Se", "In", "In", "Se", "Se", "In", "In", "Se", "Se", "In", "In", "Se", "Se", "Al", "Al", "Al", "Al", "Al", "Al", "Al", "Al", "Al", "Al", "Al", "Al", "Al", "Al", "Al", "Al", "Al", "Al", "Al", "Al", "Al", "Al", "Al", "Al", "Al", "Al", "Al", "Al", "Al", "Al", "Al", "Al", "Al", "Al", "Al", "Al", "Al", "Al", "Al", "Al", "Al", "Al", "Al", "Al", "Al", "Al", "Al", "Al", "Al", "Al", "Al", "Al", "Al", "Al", "Al", "Al", "Al", "Al", "Al", "Al", "Al", "Al", "Al", "Al", "Al", "Al", "Al", "Al", "Al", "Al", "Al", "Al", "Al", "Al", "Al", "Al", "Al", "Al", "Al", "Al", "Al", "Al", "Al", "Al"], "positions_A": [[0.1, 3.438, 24.427], [0.098, 3.449, 21.64], [0.1, 5.75, 25.708], [0.099, 5.764, 20.358], [2.103, 6.91, 24.436], [2.102, 6.914, 21.652], [2.104, 9.224, 25.711], [2.102, 9.235, 20.359], [0.1, 10.381, 24.436], [0.099, 10.391, 21.65], [0.101, 12.692, 25.716], [0.099, 12.702, 20.362], [2.104, 13.849, 24.441], [2.103, 13.86, 21.656], [2.103, 16.168, 25.708], [2.102, 16.169, 20.36], [0.1, 17.322, 24.43], [0.098, 17.326, 21.644], [0.1, 19.636, 25.703], [0.096, 19.642, 20.342], [2.103, 20.79, 24.426], [2.1, 20.801, 21.639], [2.103, 23.099, 25.712], [2.1, 23.116, 20.362], [0.1, 24.26, 24.442], [0.096, 24.267, 21.659], [0.099, 26.578, 25.709], [0.098, 26.58, 20.361], [2.103, 27.733, 24.432], [2.101, 27.738, 21.646], [2.103, 30.047, 25.705], [2.1, 30.049, 20.345], [2.0, 1.978, 17.069], [-0.002, 0.007, 17.041], [2.006, 5.95, 17.034], [0.0, 3.963, 17.025], [2.002, 9.92, 17.062], [0.002, 7.93, 17.026], [2.005, 13.883, 17.024], [-0.002, 11.887, 17.051], [2.003, 17.85, 17.029], [0.003, 15.861, 17.035], [2.003, 21.805, 17.035], [-0.003, 19.832, 17.071], [2.006, 25.774, 17.031], [0.003, 23.801, 17.029], [0.0, 1.983, 15.025], [2.004, 27.762, 15.025], [0.0, 5.949, 15.025], [2.004, 3.966, 15.025], [0.0, 9.915, 15.025], [2.004, 7.932, 15.025], [0.0, 13.881, 15.025], [2.004, 11.898, 15.025], [0.0, 17.847, 15.025], [2.004, 15.864, 15.025], [0.0, 21.813, 15.025], [2.004, 19.83, 15.025], [0.0, 25.779, 15.025], [2.004, 23.796, 15.025], [2.004, 1.983, 13.017], [0.0, 0.0, 13.017], [2.004, 5.949, 13.017], [0.0, 3.966, 13.017], [2.004, 9.915, 13.017], [0.0, 7.932, 13.017], [2.004, 13.881, 13.017], [0.0, 11.898, 13.017], [2.004, 17.847, 13.017], [0.0, 15.864, 13.017], [2.004, 21.813, 13.017], [0.0, 19.83, 13.017], [2.004, 25.779, 13.017], [0.0, 23.796, 13.017], [0.0, 1.983, 11.014], [2.004, 0.0, 11.014], [0.0, 5.949, 11.014], [2.004, 3.966, 11.014], [0.0, 9.915, 11.014], [2.004, 7.932, 11.014], [0.0, 13.881, 11.014], [2.004, 11.898, 11.014], [0.0, 17.847, 11.014], [2.004, 15.864, 11.014], [0.0, 21.813, 11.014], [2.004, 19.83, 11.014], [0.0, 25.779, 11.014], [2.004, 23.796, 11.014], [2.004, 1.983, 9.011], [0.0, 27.762, 9.011], [2.004, 5.949, 9.011], [0.0, 3.966, 9.011], [2.004, 9.915, 9.011], [0.0, 7.932, 9.011], [2.004, 13.881, 9.011], [0.0, 11.898, 9.011], [2.004, 17.847, 9.011], [0.0, 15.864, 9.011], [2.004, 21.813, 9.011], [0.0, 19.83, 9.011], [2.004, 25.779, 9.011], [0.0, 23.796, 9.011], [0.0, 1.983, 7.001], [2.004, 0.0, 7.001], [0.0, 5.949, 7.001], [2.004, 3.966, 7.001], [0.0, 9.915, 7.001], [2.004, 7.932, 7.001], [0.0, 13.881, 7.001], [2.004, 11.898, 7.001], [0.0, 17.847, 7.001], [2.004, 15.864, 7.001], [0.0, 21.813, 7.001], [2.004, 19.83, 7.001], [0.0, 25.779, 7.001], [2.004, 23.796, 7.001]]}}], "run_times": ["starting structure from the learned potential PET-MAD, 2 runs (102 to 116 atoms): 45 to 54 s each on 16 vCPUs (AMD EPYC).", "r²SCAN+rVV10 relaxation in our DFT code, 2 runs (102 to 116 atoms): 303 to 334 s each on 60 vCPUs (AMD EPYC).", "r²SCAN+rVV10 single point in our DFT code, 2 runs (102 to 116 atoms): 116 to 135 s each on 60 vCPUs (AMD EPYC).", "r²SCAN+rVV10 single points on the whole and its two parts in our DFT code, 2 runs (102 to 116 atoms): 194 to 211 s each on 60 vCPUs (AMD EPYC)."]}